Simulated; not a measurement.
{"formula": "BaAgSe2", "space_group": "P4/mmm", "property": "orbital make-up of the electronic states", "method": {"name": "r²SCAN+rVV10, with Löwdin's projections of the states", "program": "our DFT code", "known_error": "In our tests on 61 crystals, our DFT code and VASP agreed within 0.05 eV on a centre and 1 point on a share nine times in ten, but another choice of orbitals often changes a share by 10 to 60% of itself, and typically moves a centre by 0.1 eV, or by 0.3 for an early metal's d and 0.7 for a metal's p."}, "notes": ["Our DFT code projects the states on free atoms' orbitals, made orthogonal by Löwdin's method, and our own script averages over energy, so counts and shares are approximate.", "A shell's centre is the mean energy of the middle 80% of its filled states, over all its element's atoms, and its marks are the means around their 10% and 90% points. Its count includes its share of the bonds, so a formally empty shell has one too.", "Energies are from the Fermi level, and states are counted down to −12 eV, or −17 for Ba 5p and Se 4p. A shell may have gaps between its marks, so its centre is a mean and needn't be a level. Weight in a distant band can pull a mark far out, and the centre too.", "Densities of states are of both spins, and are converged to about 5%, except beside narrow peaks and in dips. Those at the Fermi level are averaged over about 0.1 eV, so beside a steep edge they take in its tail.", "The rest of the states lies in shells that aren't named, such as most elements' outer s, or in no orbital, as between the atoms. Most metals' empty p shells aren't projected on, so their neighbours' counts and shares take in part of that weight.", "The empty d shell of Ba is projected on for the shares, and not for the counts.", "The d shell of Ba is wide enough to take in part of the neighbours' states, so its weight at the Fermi level can be too high.", "These states are calculated without spin–orbit coupling, which would split Ba 5p and Se 4p."], "structure": {"cell": {"a": 5.186, "c": 4.306}, "sites": [["Ag", "1a", 0, 0, 0], ["Ba", "1d", 0.5, 0.5, 0.5], ["Se", "2f", 0, 0.5, 0]], "relaxed_in": "r²SCAN+rVV10", "starting_structure": "a calculated one from the Alexandria database"}, "values": {"filled_shells": {"Ag 4d": {"electrons_per_atom": 9.7, "centre_eV": -4.11, "lower_mark_eV": -5.0, "upper_mark_eV": -2.5}, "Ba 5p": {"electrons_per_atom": 6.0, "centre_eV": -12.31, "lower_mark_eV": -13.1, "upper_mark_eV": -11.5}, "Se 4p": {"electrons_per_atom": 5.1, "centre_eV": -1.8, "lower_mark_eV": -4.6, "upper_mark_eV": -0.5}}, "states_at_the_fermi_level_per_eV_per_atom": 0.3, "mean_states_per_eV_per_atom_in_ranges_from_the_fermi_level": {"−1.5 to 0 eV": 1.02, "−0.3 to 0 eV": 0.47, "0 to 0.3 eV": 0.21, "0 to 1.5 eV": 0.13}, "shares_at_the_fermi_level_percent": {"Se 4p": 82, "Ag 4d": 8, "Ba 5d": 3, "the rest": 6}, "states_at_the_fermi_level_per_eV_per_atom_of_its_element": {"Ag 4d": 0.099, "Ba 5d": 0.041, "Se 4p": 0.49}}, "ground_state": {"method": "r²SCAN+rVV10", "program": "our DFT code", "energy_above_hull_meV_per_atom": 74, "magnetic_order": "none"}, "notes_on_the_results": {"notes": ["Within 1.5 eV of the Fermi level the density of states, per eV and atom and averaged over about 0.1 eV, is highest (1.57) at −1.20 eV. It stays above half of that from −2.03 to −0.38 eV, which reaches beyond those 1.5 eV. Within 1.5 eV of the Fermi level it is lowest (0.093) at +1.10 eV.", "The remaining notes are on the crystal's structure and ground state.", "The crystal's relaxation began in space group P4mm with 4 atoms in the primitive cell, and ended within 0.03 Å of the higher symmetry of space group P4/mmm."]}, "run_times": {"this_property": ["Our DFT code, r²SCAN+rVV10 single point with density of states, 2 runs (4 atoms, 392 k-points, 2,535-point k-mesh for the density of states): 68 to 71 s each on 4 vCPUs (Intel Xeon).", "Of these, the runs added for the analysis of the shells (methods run: r²SCAN+rVV10) used 4.5 vCPU-minutes.", "Of these, the runs added for the analysis of the Fermi level (methods run: r²SCAN+rVV10) used 4.7 vCPU-minutes.", "A calculation may also rest on runs that weren't added for it."]}}